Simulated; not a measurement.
{"material": "bilayer CoSe", "family": "van der Waals bilayers", "design": {"layer": "CoSe"}, "joint": "bilayer CoSe", "method": "Two layers in vacuum, at 0 K, with their atoms and lattice relaxed in r²SCAN+rVV10 (PAW, 500 eV, and 700 eV for the lattice). They are also pressed up to 1.2 Å closer and relaxed again, and the lower minimum is kept. Stiffnesses are those between the layers' centres of mass, with each plane of atoms free to move as a whole, and that for shear is the mean of two directions. The parted layers keep the joint's lattice. Where a crystal has two unlike gaps that alternate, only one is calculated. Band gaps are found on a k-mesh, where any spin–orbit shift is r²SCAN's, and any shift to HSE06 is interpolated from a mesh that may be coarser. Energies and forces have no spin–orbit coupling or dipole correction. No other stacking, magnetic order or charge-density wave is sought.", "check_against_measurements": {"summary": "Against the shear modes of few-layer graphene, hBN and 18 stacks of chalcogenides, measured by Raman scattering or pump and probe, the mean shear stiffness was 38% off in a change between two of them, and it met the check's bar only without Bi₂Te₃ (Zhao et al., 2014), which had been set aside beforehand. It was too low in every case, and by 26 to 62% in the tellurides, among them MnBi₂Te₄ (Bartram et al., 2022), the only magnet or ternary, and one crystal's softer direction was threefold off (Froehlicher et al., 2017). Against breathing modes the normal stiffness was too low in 17 of 20 crystals, and most of its error is from Bi₂Te₃ and MnBi₂Te₄, whose measurements others contradict. The gap was 0.15 Å wider on average than 26 bulk crystals' (Crystallography Open Database), or 0.08 Å without the four whose outermost atoms are pnictogens. The work of separation missed its bar, and at 0.19 J/m² off in a change did no better than predicting none.", "properties": {"shear stiffness": {"bar": "met", "least_change_taken_as_resolved": "40%"}, "normal stiffness": {"bar": "missed, with an error in a change of 76% on all 20 crystals, against a bar of 28%, and 104% for predicting no change", "least_change_taken_as_resolved": "80%"}, "gap between the layers": {"bar": "missed, with an error in a change of 0.33 Å, against a bar of 0.15, and 0.64 for predicting no change", "least_change_taken_as_resolved": "0.35 Å"}}, "failed": {"work of separation": "an error in a change of 0.19 J/m², against a bar of 0.10 and 0.19 for predicting no change"}}, "start": "The layers began as they lie in a library's structure of the crystal, which a learned potential had relaxed. The library doesn't list that structure as measured. Their gap began at 2.85 Å. Once relaxed, they were pressed 1.2 Å closer and relaxed again, which led to the same energy, within 0.002 J/m².", "spins": "The spins began parallel. The cell's moment is 2.11 μB.", "k_mesh": [15, 15], "values": {"normal_stiffness_GPa_per_nm": 77.7, "breathing_mode_per_cm": 36.2, "breathing_mode_share_of_rigid_motion": 1.0, "shear_stiffness_GPa_per_nm": 26.4, "shear_modes_per_cm": [21.1, 21.1], "gap_between_outermost_nuclei_angstrom": 2.561, "nearest_atoms": "Se–Se", "nearest_distance_angstrom": 3.66, "work_of_separation_J_per_m2": 0.415, "rigid_pull_angstrom_and_J_per_m2": [[-0.3615, 0.0709], [-0.1815, 0.0154], [-0.0015, 0.0], [0.1785, 0.0109], [0.3585, 0.0374], [0.5385, 0.0719], [0.7185, 0.1091], [0.8985, 0.1458], [1.0785, 0.1802]], "one_layer_as_it_lies_in_the_joint": {"method": "r²SCAN+rVV10 without spin–orbit coupling", "band_gap_eV": 0}, "bilayer": {"method": "r²SCAN+rVV10 without spin–orbit coupling", "band_gap_eV": 0}}, "structure_before_relaxing": {"lattice_angstrom": [[3.6793, 0.0, 0.0], [0.0, 3.6793, 0.0], [0.0, 0.0, 22.68]], "symbols": ["Co", "Se", "Co", "Se", "Co", "Se", "Co", "Se"], "positions_angstrom": [[0.0, 0.0, 8.517], [1.84, 0.0, 7.118], [1.84, 1.84, 8.517], [0.0, 1.84, 9.916], [0.0, 0.0, 14.163], [1.84, 0.0, 12.764], [1.84, 1.84, 14.163], [0.0, 1.84, 15.562]], "layer": [0, 0, 0, 0, 1, 1, 1, 1]}, "structure": {"lattice_angstrom": [[3.7025, 0.0, 0.0], [0.0, 3.7025, 0.0], [0.0, 0.0, 22.68]], "symbols": ["Co", "Se", "Co", "Se", "Co", "Se", "Co", "Se"], "positions_angstrom": [[0.0, 0.0, 8.726], [1.851, 0.0, 7.395], [1.851, 1.851, 8.726], [0.0, 1.851, 10.06], [0.0, 0.0, 13.955], [1.851, 0.0, 12.621], [1.851, 1.851, 13.955], [0.0, 1.851, 15.287]], "layer": [0, 0, 0, 0, 1, 1, 1, 1]}, "run_times": ["r²SCAN+rVV10 relaxation of the lattice in the DFT code, 2 runs (8 atoms): 211 to 228 s each on 16 vCPUs (Intel Xeon).", "r²SCAN+rVV10 relaxation, 3 runs (4 to 8 atoms): 11 to 18 s each on 16 vCPUs (AMD EPYC).", "r²SCAN+rVV10 single points, 7 runs (8 atoms): 12 to 41 s each on 16 vCPUs (AMD EPYC, Intel Xeon).", "a step, with no result, 10 runs: 60 to 243 s each on 16 vCPUs (AMD EPYC, Intel Xeon).", "r²SCAN+rVV10 relaxation of the lattice in the DFT code, 2 runs (8 atoms): 264 to 319 s each on 16 vCPUs (AMD EPYC, Intel Xeon).", "r²SCAN+rVV10 relaxation, 3 runs (4 to 8 atoms): 27 to 46 s each on 16 vCPUs (AMD EPYC, Intel Xeon).", "r²SCAN+rVV10 single points, 17 runs (8 atoms): 37 to 307 s each on 16 vCPUs (AMD EPYC, Intel Xeon).", "r²SCAN+rVV10 band edges, 2 runs (4 to 8 atoms): 24 to 35 s each on 16 vCPUs (AMD EPYC)."]}